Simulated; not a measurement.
{"formula": "TaRuRhAl", "space_group": "F-43m", "property": "Mössbauer parameters", "of": {"nucleus": "99Ru"}, "method": {"name": "r²SCAN", "program": "dft", "known_error": "In our tests its isomer shifts missed 11 measured ones by 0.06 mm/s on average, of a range of 1.9."}, "notes": ["The parameters are for atoms at rest. Velocities are for the γ ray of 89.4 keV.", "The hyperfine field rests on the calculated magnetic order, leaves out its orbital and dipolar parts, which can be as large, and isn't given as a value. In our tests on two oxides, with parallel spins, it was 0.9 and 2.9 times the measured one.", "The isomer shift is against Ru metal, from the density at the nucleus by a straight line that is fitted to the measured shifts of 11 sites. Four of those are complex ions, which we calculated in salts of our own choice.", "The values leave out spin–orbit coupling.", "The remaining notes are on the crystal's structure and ground state.", "The magnetic orders were compared without spin–orbit coupling, which is strong on Rh, and can change which is lowest."], "caution": "The crystal's structure or ground state is in some doubt; see the notes after the results.", "values": {"sites": {"Ru": {"isomer_shift_mm_per_s": -0.22, "quadrupole_coupling_mm_per_s": 0, "contact_hyperfine_field_T": null}}}, "structure": {"cell": {"a": 6.175}, "sites": [["Ta", "4a", 0, 0, 0], ["Ru", "4c", 0.25, 0.25, 0.25], ["Rh", "4d", 0.75, 0.75, 0.75], ["Al", "4b", 0.5, 0.5, 0.5]], "relaxed_in": "r²SCAN", "starting_structure": "a calculated one from the Alexandria database"}, "ground_state": {"method": "r²SCAN", "program": "dft", "energy_above_hull_meV_per_atom": 100, "magnetic_order": "ferromagnetic", "kind_of_order_is_decided_in_this_method": false}, "notes_on_the_results": {"notes": ["At Ru the calculation gives a contact hyperfine field of +34.6 T, counted as positive along the crystal's net spin moment.", "By Löwdin's projections, Ru's d orbitals hold 7.49 electrons. These counts move charge from anions to cations, so they compare only between sites with like neighbours, and to about 0.03 electron.", "The remaining notes are on the crystal's structure and ground state.", "The search of magnetic orders also led to another form, with space group I-4m2 and 14.68 Å³ per atom, which is 26 meV per atom lower, and which the energy above the hull doesn't count.", "The magnetic order is undecided, since the lowest states are too close to rank with confidence. DFT often gives a metal weak moments that the real one lacks, so this one's may not be real."]}, "run_times": {"this_property": ["r²SCAN single point with electric field gradients (4 atoms, 26×26×26 k-mesh, spin-polarised): 49 s on 16 vCPUs (AMD EPYC).", "r²SCAN single point with electric field gradients (4 atoms, 19×19×19 k-mesh, spin-polarised): 61 s on 4 vCPUs (AMD EPYC).", "r²SCAN single point (4 atoms, 16×16×16 k-mesh, spin-polarised): 36 s on 4 vCPUs (AMD EPYC).", "Together these used 20 vCPU-minutes."]}}